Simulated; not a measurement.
{"formula": "LiBr", "space_group": "Fm-3m", "property": "relaxed structure and ground state", "method": {"name": "HSEsol", "program": "dft", "in_general": "The crystal is relaxed with density functional theory in a plane-wave PAW code, using HSEsol, a hybrid of PBEsol with a quarter of exact exchange at short range, with spin. DFT starts from a learned potential's guess (PET-MAD or PET-OMat) where that lies near the starting structure, and from the starting structure too where the guess goes far. A few collinear magnetic orders are tried wherever a moment survives, and the relaxation keeps the starting symmetry unless such an order lowers it. All this is at 0 K, for perfectly ordered crystals, without zero-point energy, spin–orbit coupling, a Hubbard U or long-range dispersion forces. Here r²SCAN relaxes each crystal first and searches its magnetic orders. HSEsol then relaxes it again on a coarser k-mesh, and its energy is corrected to the usual mesh by the change that r²SCAN shows between the two. In HSE06, where we tested it, that leaves an error of about 2 meV per atom in an insulator, and up to 20 in a metal. Where both functionals give a crystal no moments and a gap of over 0.15 eV, and r²SCAN shows that the coarser mesh displaces its structure, that is corrected in the same way.", "caveats": ["HSEsol keeps HSE06's screening length, which HSE06's authors chose partly by its agreement with 13 solids' measured band gaps, and this crystal may have been among them."]}, "values": {"volume_Å3_per_atom": 19.82, "density_g_per_cm3": 3.64, "formation_energy_eV_per_atom": -1.699, "band_gap_eV": 6.23, "least_direct_gap_eV": 6.23, "magnetic_order": "none"}, "structure": {"cell": {"a": 5.412}, "sites": [["Li", "4a", 0, 0, 0], ["Br", "4b", 0.5, 0.5, 0.5]], "relaxed_in": "HSEsol", "starting_structure": "a measured one from the Crystallography Open Database", "before_relaxation": {"space_group": "Fm-3m", "cell": {"a": 5.501}, "sites": [["Li", "4a", 0, 0, 0], ["Br", "4b", 0.5, 0.5, 0.5]]}}, "measured": ["Measured at an unlisted temperature: a = 5.501 Å (Wyckoff, Crystal Structures, volume 1, 1963; COD 9008664). The relaxed volume is 4.8% smaller."], "notes_on_the_results": {"notes": ["Relaxed LiBr: space group Fm-3m, 2 atoms in the primitive cell, 19.82 Å³ per atom, 3.64 g/cm³", "Neighbours: Li has 6 Br at 2.71 Å [LiBr₆ octahedron]. Br has 6 Li at 2.71 Å. The shortest Li–Li distance is 3.83 Å.", "Formation energy: −1.699 eV per atom, from bcc Li (space group Im-3m) and solid Br₂ (space group Cmce).", "Magnetism: no moments.", "r²SCAN had relaxed the crystal to 20.58 Å³ per atom.", "Band gap (HSEsol): 6.23 eV, direct, at Γ. The valence bands are as high at a point near k = (0.13, 0.13, 0), to within 0.01 eV. On this structure r²SCAN's gap is 6.06 eV, and direct. Here k is in the reciprocal axes of the conventional cell."]}, "run_times": {"this_calculation": ["r²SCAN single point, 4 runs (2 atoms): from 1 s (6×6×6 k-mesh, spin-polarised) to 2 s (1,024 k-points) on 4 vCPUs (Intel Xeon), summing to 5 s.", "r²SCAN relaxation (2 atoms, 6×6×6 k-mesh, 3 steps): 2 s on 4 vCPUs (Intel Xeon 6975P-C).", "HSEsol relaxation (2 atoms, 4×4×4 k-mesh, 3 steps): 5 s on 16 vCPUs (Intel Xeon).", "r²SCAN single point with band energies, 2 runs (2 atoms, 6×6×6 k-mesh): 1 s (bands at 69 k-points) and 1 s (bands at 9 k-points) on 4 vCPUs (Intel Xeon).", "HSEsol single point with band energies (2 atoms, 5×5×5 k-mesh, bands at 2 k-points): 3 s on 16 vCPUs (Intel Xeon).", "Together these used 2.7 vCPU-minutes."]}}